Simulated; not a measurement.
{"formula": "ZnSn3(P2O7)2", "space_group": "P2_1/c", "property": "orbital make-up of the electronic states", "method": {"name": "r²SCAN, with Löwdin's projections of the states", "program": "our DFT code", "known_error": "In our tests on 61 crystals, our DFT code and VASP agreed within 0.05 eV on a centre and 1 point on a share nine times in ten, but another choice of orbitals often changes a share by 10 to 60% of itself, and typically moves a centre by 0.1 eV, or by 0.3 for an early metal's d and 0.7 for a metal's p."}, "notes": ["Our DFT code projects the states on free atoms' orbitals, made orthogonal by Löwdin's method, and our own script averages over energy, so counts and shares are approximate.", "A shell's centre is the mean energy of the middle 80% of its filled states, over all its element's atoms, and its marks are the means around their 10% and 90% points. Its count includes its share of the bonds, so a formally empty shell has one too.", "In our tests against measurement (in arXiv:1505.05245 and arXiv:2007.11150), r²SCAN put the d states of Zn and Cd 1.6 to 3.2 eV too high.", "Energies are from the valence-band top, and states are counted down to −12 eV, or −17 for Zn 3d and Sn 5s. A shell may have gaps between its marks, so its centre is a mean and needn't be a level. Weight in a distant band can pull a mark far out, and the centre too.", "The shares of the highest filled and the lowest empty state are means over any states that are degenerate with them. Those within 0.3 eV can differ, since a flatter band nearby can outweigh that state.", "The rest of the states lies in shells that aren't named, such as most elements' outer s, or in no orbital, as between the atoms. Most metals' empty p shells aren't projected on, so their neighbours' counts and shares take in part of that weight.", "These states are calculated without spin–orbit coupling, which would split Sn 5p.", "The remaining notes are on the crystal's structure and ground state.", "The gap of an oxide of Zn, Cd, In or tetravalent Sn in r²SCAN is often half the real one."], "caution": "Some of these results are doubtful; see the notes after them.", "structure": {"cell": {"a": 8.476, "b": 7.509, "c": 9.747, "beta": 102.37}, "sites": [["Zn", "2a", 0, 0, 0], ["Sn", "2b", 0.5, 0, 0], ["Sn", "4e", 0.2952, 0.1403, 0.4692], ["P", "4e", 0.0574, 0.0554, 0.697], ["P", "4e", 0.3078, 0.7134, 0.1752], ["O", "4e", 0.0921, 0.0865, 0.8556], ["O", "4e", 0.1305, 0.6336, 0.1739], ["O", "4e", 0.1209, 0.5402, 0.866], ["O", "4e", 0.14, 0.1969, 0.6236], ["O", "4e", 0.2682, 0.6105, 0.5979], ["O", "4e", 0.388, 0.5765, 0.0938], ["O", "4e", 0.4041, 0.7258, 0.3235]], "relaxed_in": "r²SCAN", "starting_structure": "a calculated one from the Materials Project"}, "values": {"filled_shells": {"Zn 3d": {"electrons_per_atom": 9.9, "centre_eV": -6.37, "lower_mark_eV": -7.4, "upper_mark_eV": -4.8}, "Sn 5s": {"electrons_per_atom": 1.6, "centre_eV": -4.42, "lower_mark_eV": -9.2, "upper_mark_eV": -0.2}, "Sn 5p": {"electrons_per_atom": 1.1, "centre_eV": -4.5, "lower_mark_eV": -8.1, "upper_mark_eV": -1.5}, "P 3p": {"electrons_per_atom": 1.1, "centre_eV": -6.87, "lower_mark_eV": -10.6, "upper_mark_eV": -3.7}, "O 2p": {"electrons_per_atom": 5.0, "centre_eV": -4.51, "lower_mark_eV": -8.5, "upper_mark_eV": -2.1}}, "shares_within_0.3_eV_of_the_valence_band_top_percent": {"Sn 5s": 51, "O 2p": 39, "Sn 5p": 5, "P 3p": 2, "the rest": 5}, "shares_within_0.3_eV_of_the_conduction_band_bottom_percent": {"Sn 5p": 60, "Sn 5s": 21, "O 2p": 10, "P 3p": 1, "the rest": 8}, "shares_of_the_highest_filled_state_percent": {"Sn 5s": 50, "O 2p": 39, "Sn 5p": 7, "P 3p": 1, "the rest": 3}, "shares_of_the_lowest_empty_state_percent": {"Sn 5p": 55, "Sn 5s": 16, "O 2p": 8, "P 3p": 2, "the rest": 19}}, "ground_state": {"method": "r²SCAN", "program": "our DFT code", "energy_above_hull_meV_per_atom": 88, "magnetic_order": "none"}, "notes_on_the_results": {"notes": ["What a shell has below the lowest energy that is counted, as in the 2s bands of N, O and F, is left out, so its count can be short. That limit may run through a band here, so the marks and centres of P 3p may depend on it."]}, "run_times": {"this_property": ["Our DFT code, r²SCAN single point with density of states (44 atoms, 36 k-points, 336-point k-mesh for the density of states): 2.5 min on 16 vCPUs (Intel Xeon)."]}}